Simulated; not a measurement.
{"formula": "InGaN2", "space_group": "I-42d", "property": "spin–orbit splittings at the band edges", "method": {"name": "r²SCAN with spin–orbit coupling", "program": "dft", "known_error": "In our tests on 11 semiconductors with no atom heavier than tellurium, r²SCAN's split-off energies were typically 5% under the measured ones (in Carrier and Wei, arXiv:cond-mat/0403409), while its gaps are usually too narrow, and its spin splittings have had only one test against measurement (Sakano et al., arXiv:1205.3005)."}, "notes": ["The bands, and so the gap, were made self-consistent with spin–orbit coupling, with no atom moved."], "values": {"r²SCAN_gap_without_the_coupling_eV": 0.77, "r²SCAN_gap_with_the_coupling_eV": 0.78, "valence_top_at": "Γ", "conduction_bottom_at": "Γ", "valence_spin_splitting_meV": 0, "valence_spin_splitting_coefficient_α_eV_Å": "under 0.05", "conduction_spin_splitting_meV": 0, "conduction_spin_splitting_coefficient_α_eV_Å": "under 0.05"}, "measured": ["Measured on In0.5Ga0.5N (alloy, wurtzite, P63mc): band gap 1.75 eV (film, 295 K, optical absorption)."], "structure": {"cell": {"a": 4.77, "c": 9.366}, "sites": [["In", "4a", 0, 0, 0], ["Ga", "4b", 0, 0, 0.5], ["N", "8d", 0.2862, 0.25, 0.125]], "relaxed_in": "r²SCAN", "starting_structure": "a calculated one from the Alexandria database"}, "ground_state": {"method": "r²SCAN", "program": "dft", "energy_above_hull_meV_per_atom": 33, "magnetic_order": "none"}, "notes_on_the_results": {"notes": ["Without the coupling, the valence edge at Γ has three levels within 44 meV. With it, the second pair of levels there lies 40 meV lower than the first, and the third 49 meV lower. The closest fit to one threefold level has a split-off energy of 12 meV. That doesn't count as a value, since unrelated levels can fit so small an energy by chance.", "Without the coupling, the conduction edge isn't a threefold level that lies clear of the other bands, so it gets no split-off energy.", "Spins at the valence edge: the band's two branches lie within 1 meV of each other. Near Γ they have no splitting that is linear in k, or one with a coefficient under 0.05 eV Å.", "Spins at the conduction edge: the band's two branches lie within 1 meV of each other. Near Γ they have no splitting that is linear in k, or one with a coefficient under 0.05 eV Å.", "The remaining notes are on the crystal's structure and ground state.", "At its size, the gap in r²SCAN is typically 20 to 40% too narrow, by our tests, and can be under half the real one."]}, "run_times": {"this_property": ["r²SCAN+SOC single point with band energies (8 atoms, 128 k-points, with a search for the band edges): 17 s on 16 vCPUs (AMD EPYC)."]}}